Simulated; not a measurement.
{"formula": "Na3MnSn3Se8", "space_group": "R-3m", "property": "Bader charges", "method": {"name": "r²SCAN+rVV10, with Bader's analysis of the density", "program": "our DFT code", "known_error": "In our tests on over 100 crystals, our DFT code's and VASP's mean charges of an element differed by 0.01 e in the median, and by about 0.3 e at most, in perchlorates, where our DFT code's match a calculation with all the electrons."}, "notes": ["Sites are numbered by element in the order of the structure's list, and are given only where an element's atoms differ by 0.05 e or more.", "A Bader charge is not an oxidation state: in a salt it's usually smaller, and in an alloy it also counts how the atoms share the space.", "Our own script averages the atoms' charges, and gives any maximum of the density on a bond between two like atoms of a non-metal or metalloid to those atoms.", "Electrons between the atoms, as in an electride, count as an atom's unless the density has a maximum there.", "The values leave out spin–orbit coupling.", "The remaining notes are on the crystal's structure and ground state.", "Without a U, r²SCAN+rVV10 can turn an insulating sulfide or selenide with moments into a metal, as r²SCAN did GaV₄S₈ in our tests, though most such metals had no gap in HSE06 either.", "r²SCAN+rVV10 can give a metal moments that are too large, or that the real one lacks, and can choose the wrong order."], "caution": "The crystal's structure or ground state is in some doubt; see the notes after the results.", "structure": {"cell": {"a": 7.809, "c": 21.134}, "sites": [["Na", "9d", 0.5, 0, 0.5], ["Mn", "3a", 0, 0, 0], ["Sn", "9e", 0.5, 0, 0], ["Se", "6c", 0, 0, 0.2564], ["Se", "18h", 0.1632, 0.8368, 0.0719]], "relaxed_in": "r²SCAN+rVV10", "starting_structure": "a calculated one from the Alexandria database"}, "values": {"mean_charges_e": {"Na": 0.85, "Mn": 1.18, "Sn": 1.3, "Se": -0.95}, "charges_of_unlike_sites_e": {"Se1": -1.0, "Se2": -0.94}, "mean_basin_volumes_Å3": {"Na": 9.7, "Mn": 12.1, "Sn": 17.7, "Se": 34.6}}, "ground_state": {"method": "r²SCAN+rVV10", "program": "our DFT code", "energy_above_hull_meV_per_atom": 38, "magnetic_order": "antiferromagnetic", "kind_of_order_is_decided_in_this_method": false}, "notes_on_the_results": {"notes": ["The remaining notes are on the crystal's structure and ground state.", "The magnetic order is undecided, since the lowest states are too close to rank with confidence.", "In its magnetic order, a distortion strains the crystal by up to 0.4% and shifts atoms by up to 0.04 Å, which is averaged out in the structure that is given."]}, "run_times": {"this_property": ["Our DFT code, r²SCAN+rVV10 single point with Bader charges (30 atoms, 256 k-points, spin-polarised): 6.6 min on 16 vCPUs (Intel Xeon)."]}}